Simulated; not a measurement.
{"formula": "Rb2NaTl3Br6", "space_group": "C2/m", "property": "relaxed structure and formation energy", "method": {"name": "r²SCAN+rVV10", "program": "our DFT code"}, "notes": ["A learned potential took the relaxation's first steps, and DFT finished it. No distortion of lower symmetry was looked for, except any that an order of spins or orbitals brings, so the crystal may be unstable against one.", "The values with spin–orbit coupling rest on a further run, with no atom moved. All the others leave it out. In our tests on six compounds, our DFT code and VASP differed by 0.01 eV per atom on average in the coupling's effect on the formation energy.", "The hull is built from a list of measured and predicted phases of these elements, in the same method. Most of those were relaxed by a learned potential and then loosely by DFT, which in a few left the potential's cell as it was.", "Without spin–orbit coupling, which lowers free atoms of Tl, Pb, Bi and Po, the cohesive energy is too high.", "A label such as Tl1 counts that element's sites, in the structure's order.", "The formation energy is relative to bcc Rb, bcc Na, hcp Tl and solid Br₂.", "Our list of phases has no other structure of this formula, so none was compared.", "Without spin–orbit coupling, the gap in r²SCAN+rVV10 of a halide of Tl or Pb is typically about 10% too narrow.", "With spin–orbit coupling a gap in r²SCAN+rVV10 is usually too narrow, so it needn't be nearer the real one than the gap without."], "structure": {"cell": {"a": 8.097, "b": 13.85, "c": 8.042, "beta": 109.27}, "sites": [["Rb", "4g", 0, 0.3364, 0], ["Na", "2a", 0, 0, 0], ["Tl", "2d", 0, 0.5, 0.5], ["Tl", "4h", 0, 0.1738, 0.5], ["Br", "4i", 0.2215, 0, 0.744], ["Br", "8j", 0.2282, 0.1515, 0.2348]], "relaxed_in": "r²SCAN+rVV10", "before_relaxation": {"source": "a calculated one from the Alexandria database", "space_group": "C2/m", "cell": {"a": 8.268, "b": 14.282, "c": 8.226, "beta": 109.75}, "sites": [["Rb", "4g", 0, 0.334, 0], ["Na", "2a", 0, 0, 0], ["Tl", "2d", 0, 0.5, 0.5], ["Tl", "4h", 0, 0.1674, 0.5], ["Br", "4i", 0.226, 0, 0.7489], ["Br", "8j", 0.231, 0.1514, 0.2376]]}}, "values": {"formation_energy_eV_per_atom": -1.405, "energy_above_hull_meV_per_atom": 34, "cohesive_energy_eV_per_atom": 2.97, "band_gap_eV": 3.48, "gap_is_direct": true, "least_direct_gap_eV": 3.48, "density_g_per_cm3": 5.02, "volume_Å3_per_atom": 35.47, "magnetic_order": "none", "formation_energy_with_spin_orbit_eV_per_atom": -1.361, "band_gap_with_spin_orbit_eV": 3.27, "least_direct_gap_with_spin_orbit_eV": 3.27, "dimensions_of_bonding": 3, "is_polar": false, "nearest_neighbours_Å": {"Na–Br": 3.01, "Tl–Br": 3.25, "Rb–Br": 3.34}, "neighbours": {"Rb": "6 Br (2 at 3.34, 2 at 3.35 and 2 at 3.38 Å) [RbBr₆ octahedron, angles 80 to 96°]", "Na": "6 Br (4 at 3.01 and 2 at 3.15 Å) [NaBr₆ octahedron]", "Tl1": "6 Br (4 at 3.27 and 2 at 3.44 Å) [TlBr₆ octahedron, angles 80 to 100°]", "Tl2": "6 Br (2 at 3.25, 2 at 3.26 and 2 at 3.49 Å) [TlBr₆ octahedron, angles 82 to 95°]", "Br1": "1 Na at 3.15 Å, 3 Tl (2 at 3.25 and 1 at 3.44 Å) and 2 Rb at 3.38 Å", "Br2": "1 Na at 3.01 Å, 3 Tl (1 at 3.26, 1 at 3.27 and 1 at 3.49 Å) and 2 Rb at 3.34 and 3.35 Å"}, "lowest_mixture_of_other_formulas": [{"formula": "TlBr", "space_group": "Pm-3m", "share_of_atoms": 0.5, "formation_energy_eV_per_atom": -0.954, "structure_is_from": "the Materials Project"}, {"formula": "RbBr", "space_group": "Pm-3m", "share_of_atoms": 0.333, "formation_energy_eV_per_atom": -1.985, "structure_is_from": "the Materials Project"}, {"formula": "NaBr", "space_group": "Fm-3m", "share_of_atoms": 0.167, "formation_energy_eV_per_atom": -1.8, "structure_is_from": "the Materials Project"}], "energy_above_that_mixture_meV_per_atom": 34}, "notes_on_the_results": {"notes": ["Through its 6 Br, Na shares edges with 6 Tl, and corners with 6 Tl. Through its 6 Br, each Tl shares edges with 2 Na and 6 Tl, and corners with 2 Na. That count leaves out Rb.", "The RbBr in the mixture lies 3 meV per atom below its usual form, which is in space group Fm-3m (COD 9009737).", "No moments survive from a start with parallel spins.", "The band gap is direct, at the zone-boundary point k = (0, 0, 0.5). Here k is in the reciprocal axes of the conventional cell."], "on_the_method": {"known_error": "On compounds with a large volume per atom in our tests, it missed measured formation enthalpies by 0.06 eV per atom and volumes by 1.7% on average. Its competing phases and elements may have used any of our builds. Put on one zero, their energies agreed within 0.13 meV per atom in nine of ten, but about one magnetic run in fifty ended in another state."}}, "run_times": {"relaxation_and_ground_state": ["The learned potential PET-MAD, first guess at the structure, which DFT may not use (12 atoms): 11 s on 4 vCPUs (AMD EPYC).", "Our DFT code, r²SCAN+rVV10 single point, 2 runs (12 atoms): 8 s (16 k-points) and 12 s (3×3×3 k-mesh, spin-polarised) on 4 vCPUs.", "Our DFT code, r²SCAN+rVV10 relaxation, 2 runs (12 atoms): 11 s (3×3×3 k-mesh, 6 steps) and 19 s (96 k-points, 2 steps) on 16 vCPUs (Intel Xeon).", "Our DFT code, r²SCAN+rVV10 single point with band energies, 2 runs (12 atoms, 3×3×3 k-mesh): 7 s (bands at 77 k-points) and 9 s (bands at 39 k-points) on 16 vCPUs (Intel Xeon).", "Our DFT code, r²SCAN+rVV10+SOC single point with band energies, 2 runs (12 atoms, 16 k-points): 16 s (bands at 11 k-points) and 20 s (with a search for the band edges over many further k-points) on 16 vCPUs (Intel Xeon).", "Together these used 24 vCPU-minutes."]}}